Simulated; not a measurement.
{"film": "amorphous Ga–Zn oxide (Ga:Zn = 5:1)", "defect": "one added H", "series": "Added H atoms in amorphous Ga–Zn oxide (Ga:Zn = 5:1), from site to site", "method": "Plane-wave PAW DFT in our DFT code, at the one k-point (¼, ¼, ¼) and at the film's own fixed lattice. r²SCAN found the structures, with the middle of a smooth cutoff at 330 eV in the searches and then at 540 eV. HSE06, DD-PBE0 and HISS are single points at those structures, at 510 eV. DD-PBE0 has 1/ε∞ = 0.309 of exact exchange, by the film's calculated ε∞, and HISS is a double range-separated hybrid. An even number of electrons was relaxed without spin, and then tested for a lower magnetic state in r²SCAN, but in the hybrids only at saddles with a narrow gap. \"HSE06, relaxed\" is no single point, but has each structure converged again in HSE06. At each charge DFT relaxed starting structures about the site, and for a full shell that stayed there a learned potential proposed more. The lowest form at the site was taken, which needn't be the lowest in the cell. Where hops were searched, it then settled, step by step, into any lower minimum that it reaches with its electrons kept, either over less than 0.2 eV or, if that minimum is no hop away, by a way no higher than its lowest hop. Values are for the settled form unless they say otherwise. H was searched throughout one sphere, of radius 3.5 Å about an O, so its forms lie at different places. At +1 it's a hydroxyl. At −1 it was searched as H⁻ on metal, and separately as a hydroxyl beside two electrons that metals trap within 4.2 Å of the H, and a level takes the lower of those in each method unless it says otherwise. That second search mostly began by drawing two metals together as the O between them made way. It had no learned potential, hops or settling, so how fast its form arises is unknown, and charge 0 wasn't started from it. A formation energy has the Fermi level at the conduction edge, counts O from ½O₂ and H from ½H₂ at rest, and has Kumagai and Oba's correction for a charge's images. A level (q/q′) is the Fermi level at which those charges tie. Levels are counted from the same method's conduction edge in the perfect cell, with its atoms at rest, so a negative one is in the gap and a positive one in the band. That edge is at Γ, from a 2×2×2 mesh. Electrons that spread over more than a quarter of the atoms are the band's, and give no value. Atoms' shares and charges, lengths and harmonic wavenumbers are r²SCAN's. A free energy adds the ideal gas and three modes for each atom that comes or goes, and no other change in the film's vibrations or edges. To see whether the glass itself had relaxed, each full shell's form was undone, with any missing O put back in the best of up to 25 holes. A form one hop away wasn't, and may include such a gain. It's the end of one of the lowest few hops, and others may end lower. In, Ga and Zn count as bonded to O within 2.65, 2.35 and 2.5 Å, and to H within 2.45, 2.2 and 2.25. A bond to O is broken or made if it passes that by 0.15 Å on both sides. Coordinates are in Å from the O, the vacant site, the H or the middle of two H.", "film's_making": "The film is modelled by 8 cubic, periodic and stoichiometric cells of 174 atoms, with no surface and no hydrogen of their own. A learned potential cooled each from a melt, at 10 K/ps from 1,900 to 700 K, at no pressure. r²SCAN relaxed the cells to zero pressure, though a cube keeps a shear stress of about 1 GPa, and aged them: it put a vacancy (neutral, and +2) or a proton at each O, or a hydride beside each metal atom, relaxed, undid that and relaxed again, and kept any form that was over 0.04 eV lower with no O–O or metal–metal bond. A wider search can still find lower ones. A sputtered or ALD film isn't made so, and its structure may differ.", "known_errors": "At 34 sites r²SCAN's search was repeated with twice the effort and another seed. Of their 60 forms, 49 kept their energy within 0.05 eV. Seven came out lower, by up to 0.4 eV (about 30% of r²SCAN's gap), and four higher, by up to 0.75. Forms in five compositions were relaxed again in cells eight times as large, in r²SCAN at the lower cutoff and with no new search. Some bare vacancies then gave their electrons to the band, and fell by 0.4 to 1.5 eV (30% of r²SCAN's gap or more), so the small cell can hold forms that a film wouldn't. They were all three neutral ones whose filled level lay within 0.3 eV of the conduction edge, three of 13 from there to 0.7, and seven of nine at +1 within 0.6, but none of 13 deeper forms. With electrons kept at the defect, 39 levels moved by 0.05 eV (root mean square; 4% of that gap), and 81 formation energies by 0.06, but 20 others, in which more than five atoms move over 0.5 Å, by 0.18 (15%). At the same structures, 16 r²SCAN levels differed in VASP by 0.04 eV, and 40 formation energies by 0.07 (root mean squares; 3 and 5% of the gap). From each method's conduction edge, 29 levels lay on average 0.57 eV higher in r²SCAN than in the RPA with G₀W₀'s edge, and 0.40 higher in HSE06 (19 and 14% of G₀W₀'s gap). DD-PBE0's and HISS's differed from the RPA's by 2 and 5% of it (root mean squares), though their gaps are 17% wider. Those tests were made before the hydroxyl was searched at −1. With about twice the starts its energy stayed within 0.05 eV at 17 of 24 sites, fell at six, by up to 0.3 eV (about 25% of r²SCAN's gap), and rose at one, by 0.4. A site then also starts from the whole cell's other minima, which lowered about one in eight, by a median of 0.3 eV and up to 1.2. Others may be missed by as much. In cells eight times as large, 20 forms with two electrons trapped beside one H were relaxed again too. Five of the nine whose filled level lay over r²SCAN's conduction edge or within 0.3 eV of it gave them to the band, but none of 11 deeper ones. With their electrons kept, their levels moved by 0.05 eV (root mean square; 3% of r²SCAN's gap). With the hydroxyl, 13 r²SCAN levels differed in VASP by 0.02 eV (2% of the gap), and 11 lay on average 0.57 eV over the RPA's, HSE06's 0.36 over, DD-PBE0's 0.04 under and HISS's 0.06 over (19, 12, 1 and 2% of G₀W₀'s gap). The correction for images puts its whole charge at the H, which by a model of two point charges lowers its level by about 0.02 eV.", "lab_check": "We found no measured thermodynamic level or formation energy of this defect in an amorphous film, so those and their trends with composition are unchecked. r²SCAN and HSE06 make H a shallow donor in crystalline ZnO, In₂O₃ and β-Ga₂O₃, as H or muonium is observed to be, while DD-PBE0 and HISS put its (+1/−1) level 0.3 eV under β-Ga₂O₃'s conduction edge. In dense amorphous InGaZnO₄ each method makes the lowest H⁺ stabler than the lowest H⁻ up to the conduction edge, in all eight cells, and in HSE06 no neutral atom was stable at any of 58 sites, as measured carriers and muons imply. A hydroxyl beside two trapped electrons, which was searched after that check, is stabler than the cell's lowest H⁺ at the edge in one of them in DD-PBE0 and HISS, and in none in r²SCAN or HSE06. With no bar set, H⁻'s filled level there (at the 50 or so sites where it stood out from the valence band) was on average 27% shallower in HSE06 than a measured state that grows with H but may be OH's, and 3 to 6% deeper in HISS and DD-PBE0. Five of hydrogen's harmonic wavenumbers in crystalline ZnO and In₂O₃ were 5.3% from measured ones in r²SCAN (root mean square, with the stretches' anharmonicity taken out), which just misses our bar of 5%. HSE06's gap of amorphous InGaZnO₄ is 21% under measured ones, and DD-PBE0's and HISS's are 8 to 9% over.", "cell": {"atoms": "Ga60 Zn12 O102", "side_Å": 12.83, "film's_density_g/cm³": 5.2}, "site": "cell 3, site 147, an O that was chosen at random, apart from its cell's others", "cell's_gap_eV": {"r²SCAN": 2.12, "HSE06": 3.35, "DD-PBE0": 4.66, "HISS": 4.3, "HSE06, relaxed": 3.4}, "calculated_static_permittivity_in_the_correction": 11.0, "charges": [{"charge": "+1", "starting_structures": "64, of which 20 went to another place or bonding", "hydrogen_is": "a hydroxyl", "hydrogen": [{"nearest_O_Å": 0.982, "next_O_Å": 1.83, "between_those_O_Å": 2.79, "nearest_O's_metals": "Ga at 1.85 Å (4 O), Zn at 2.12 Å (4 O)", "Bader_charge_e": 0.62}], "from_the_chosen_site_Å": 4.54, "film's_change": {"furthest_move": "Zn by 0.88 Å", "move_over_0.5_Å": "1 Zn and 1 O", "bonds_broken": "1 Ga–O and 1 Zn–O", "bonds_made": "1 Ga–O and 1 Zn–O"}, "atoms_within_3.5_Å_xyz": "H 0.00 0.00 0.00; O 0.82 -0.29 0.46; O -1.72 0.21 -0.56; Ga 2.19 0.69 -0.30; Zn -1.66 -1.63 0.50; O 1.82 -0.04 -2.05; Zn 1.41 -2.25 0.99; Ga -1.91 -0.46 -2.30; O -1.93 -0.93 2.31; O -0.34 -3.15 0.46; Ga -3.03 1.32 0.17; O 1.05 -1.47 2.79; O -0.30 3.21 0.83; O 2.19 2.41 -0.72; O -1.98 -2.22 -1.70; Ga -0.53 -0.52 3.35; Ga 2.09 -1.89 -1.99", "H's_wavenumbers_cm⁻¹": [3379, 1136, 672], "formation_energy_eV": {"r²SCAN": -0.13, "HSE06": 0.1, "DD-PBE0": 0.62, "HISS": 0.39, "HSE06, relaxed": 0.14}, "of_which_the_images'_correction_in_r²SCAN_eV": 0.13, "to_add_for_a_free_energy_eV": {"for its H, against 0.05 bar of H₂": {"100 °C": 0.44}}}, {"charge": "0", "searched_without": "any start from the hydroxyl beside trapped electrons, which with one electron may be a form too, and the lowest", "starting_structures": "2, of which 2 gave electrons to the conduction band", "no_form": "r²SCAN found none here, and the hybrids weren't tried."}, {"charge": "−1", "searched_as": "H⁻ on metal", "starting_structures": "45, of which 17 went to another place or bonding and 5 gave electrons to the conduction band", "hydrogen_is": "H on metal", "hydrogen": [{"nearest_O_Å": 2.248, "its_metals": "Ga at 1.64 Å (5 O), Ga at 1.71 Å (4 O)", "Bader_charge_e": -0.48}], "from_the_chosen_site_Å": 2.73, "film's_change": {"furthest_move": "O by 0.72 Å", "move_over_0.5_Å": "1 O"}, "atoms_within_3.5_Å_xyz": "H 0.00 0.00 0.00; Ga 1.52 -0.29 0.56; Ga -1.32 -0.61 -0.90; O -2.06 -0.36 0.82; O 1.96 -0.01 -1.36; O 0.68 -0.80 2.36; O 1.89 1.67 0.64; O -1.21 0.75 -2.18; O -0.19 -1.81 -1.97; Ga -1.10 -1.34 2.16; O 1.51 -2.29 0.37; Ga -0.98 2.40 -1.41; O -1.16 -2.78 0.73; Ga 2.18 1.82 -1.27; O -1.67 2.64 0.33; Ga 1.04 -0.64 -2.90; Ga 0.17 -3.16 -0.66; Zn -3.05 1.28 0.82; O 0.79 2.96 -1.62", "H's_wavenumbers_cm⁻¹": [1924, 939, 768], "highest_filled_Kohn–Sham_level_with_over_8%_on_H,_where_near_or_over_the_valence_edge_eV": {"r²SCAN": -1.69, "HSE06": -2.69, "DD-PBE0": -3.94, "HISS": -3.57, "HSE06, relaxed": -2.67}, "formation_energy_eV": {"r²SCAN": 1.08, "HSE06": 0.9, "DD-PBE0": 0.36, "HISS": 0.57, "HSE06, relaxed": 0.87}, "of_which_the_images'_correction_in_r²SCAN_eV": 0.13, "to_add_for_a_free_energy_eV": {"for its H, against 0.05 bar of H₂": {"100 °C": 0.34, "250 °C": 0.46}}}, {"charge": "−1", "searched_as": "a hydroxyl beside two trapped electrons", "starting_structures": "87, of which 9 gave electrons to the conduction band, 26 went to another place or bonding and 5 trapped their charge elsewhere in the film. The structure given was relaxed from a minimum of another search in this cell", "hydrogen_is": "a hydroxyl", "hydrogen": [{"nearest_O_Å": 0.965, "next_O_Å": 2.24, "between_those_O_Å": 2.64, "nearest_O's_metals": "Ga at 2.09 Å (4 O), Zn at 2.13 Å (5 O), Zn at 2.22 Å (6 O)", "Bader_charge_e": 0.55}], "trapped_electrons": {"of_the_highest_filled_level": "Ga with 3 O has 19% (and gains 0.70 e), Ga with 4 O has 14% (and gains 0.47 e)", "closest_of_those_metals": "Ga–Ga at 2.45 Å, against 3.10 in the perfect film"}, "from_the_chosen_site_Å": 3.47, "film's_change": {"furthest_move": "O by 1.93 Å", "move_over_0.5_Å": "3 O and 1 Zn", "bonds_broken": "1 Ga–O and 1 Zn–O", "bonds_made": "2 Ga–O and 1 Zn–O"}, "atoms_within_3.5_Å_xyz": "H 0.00 0.00 0.00; O 0.18 -0.48 -0.82; O 0.44 -1.50 1.60; Ga 1.56 0.90 -1.58; O -0.60 1.17 2.08; Zn -1.83 -1.44 -0.85; Ga -1.18 -0.58 2.15; Zn 1.60 -1.95 -0.23; O 2.29 1.04 1.08; O -2.45 -0.89 0.94; Ga 1.84 -0.36 2.16; O -2.47 0.20 -1.94; O 2.88 -0.54 -1.19; Ga -1.56 2.57 1.26; Ga 0.75 3.10 -0.89; O -1.10 3.25 -0.45; O 1.15 -0.03 -3.27", "H's_wavenumbers_cm⁻¹": [3745, 902, 618], "trapped_electrons'_Kohn–Sham_level_eV": {"r²SCAN": -1.38, "HSE06": -2.22, "DD-PBE0": -3.41, "HISS": -2.95, "HSE06, relaxed": -2.23}, "formation_energy_eV": {"r²SCAN": 1.19, "HSE06": 0.98, "DD-PBE0": 0.51, "HISS": 0.87, "HSE06, relaxed": 0.95}, "of_which_the_images'_correction_in_r²SCAN_eV": 0.11, "to_add_for_a_free_energy_eV": {"for its H, against 0.05 bar of H₂": {"100 °C": 0.44}}, "relaxed_at_+1,_in_r²SCAN_at_the_lower_cutoff": {"over_the_form_given_at_+1_eV": 0.16, "film's_furthest_atom_from_its_first_place_Å": 0.66}}], "level_(+1/−1)_from_the_conduction_edge_eV": {"r²SCAN": 0.6, "HSE06": 0.4, "DD-PBE0": -0.13, "HISS": 0.09, "HSE06, relaxed": 0.37}, "that_level_with_each_form_at_−1_eV": {"searched as H⁻ on metal": {"r²SCAN": 0.6, "HSE06": 0.4, "DD-PBE0": -0.13, "HISS": 0.09, "HSE06, relaxed": 0.37}, "searched as a hydroxyl beside two trapped electrons": {"r²SCAN": 0.66, "HSE06": 0.44, "DD-PBE0": -0.06, "HISS": 0.24, "HSE06, relaxed": 0.41}}, "stable_charge_at_the_conduction_edge,_before_any_hop": {"r²SCAN": "+1", "HSE06": "+1", "DD-PBE0": "−1", "HISS": "+1", "HSE06, relaxed": "+1"}, "those_methods_agree_on_it": false, "notes": ["At charge +1, it settled outside the places or the bonding that were searched, and the values are for where it went."], "note_on_the_runs": "A run of rough relaxations has up to four, with the time of all and the steps of the longest.", "run_times": ["rough r²SCAN relaxations of a search, in our DFT code, 35 runs (174 to 175 atoms): 55 to 1,431 s each on 4 vCPUs (AMD EPYC, Intel Xeon).", "relaxations with a learned potential, and not DFT, 2 runs (175 atoms): 6 to 7 s each on one shared H100.", "rough r²SCAN relaxations of a search, in our DFT code, 25 runs (174 to 175 atoms): 9 to 48 s each on one H100.", "r²SCAN relaxation and single point, in our DFT code (175 atoms): 13 s on one H100.", "single points in HSE06, DD-PBE0, HISS, with the search for lower states, in our DFT code, 4 runs (174 to 175 atoms): 38 to 65 s each on one H100.", "HSE06 relaxation and single point, in our DFT code, 4 runs (174 to 175 atoms): 21 to 24 s each on one H100.", "r²SCAN force constants by finite differences, in our DFT code, 3 runs (175 atoms): 435 to 696 s each on 8 vCPUs (AMD EPYC 9755, Intel Xeon).", "r²SCAN relaxation and single point, in our DFT code, 3 runs (174 to 175 atoms): 187 to 388 s each on 8 vCPUs (AMD EPYC, AMD EPYC 9755, Intel Xeon).", "the molecule H₂ in each method, in our DFT code (2 atoms): 41 s on one H200.", "single points in r²SCAN, HSE06, DD-PBE0, HISS, with the search for lower states, in our DFT code (174 atoms): 124 s on one H100.", "single points in HSE06, with the search for lower states, in our DFT code (174 atoms): 39 s on one H100."]}